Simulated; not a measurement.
{"formula": "Na3Tl3MnBr8", "space_group": "R-3m", "property": "band gap", "method": {"name": "HSE06, without phonons or spin–orbit coupling, but for the values that name the coupling", "program": "dft", "known_error": "In our tests on 44 magnetic insulators of 3d metals, HSE06 missed the measured gap, mostly an edge of absorption, by 0.7 eV on average, and was usually too wide."}, "notes": ["Whether the gap is direct is judged in the zone of the magnetic cell, which is twice as large as the crystal's primitive cell and folds its bands.", "Excitations within a partly filled d shell can absorb light far below this gap.", "That is with the moments along c, and is only an estimate, since a magnet's band edges may be other states in the two methods.", "The remaining notes are on the crystal's structure and ground state.", "r²SCAN+U+rVV10 can choose the wrong magnetic order, or give one to a crystal that really has none."], "caution": "The crystal's structure or ground state is in some doubt; see the notes after the results.", "values": {"band_gap_eV": 3.52, "gap_type": "indirect", "least_direct_gap_eV": 3.86, "band_gap_with_spin_orbit_eV": 3.33, "sizes_of_the_largest_moments_within_atomic_spheres_μB": {"Mn": 4.59}}, "structure": {"cell": {"a": 8.428, "c": 23.034}, "sites": [["Na", "9d", 0.5, 0, 0.5], ["Tl", "9e", 0.5, 0, 0], ["Mn", "3b", 0, 0, 0.5], ["Br", "6c", 0, 0, 0.2378], ["Br", "18h", 0.1547, 0.8453, 0.5668]], "relaxed_in": "r²SCAN+U+rVV10 (U = 1.7 eV on Mn)", "starting_structure": "a calculated one from the Alexandria database"}, "ground_state": {"method": "r²SCAN+U+rVV10", "program": "dft", "energy_above_hull_meV_per_atom": 39, "band_gap_eV": 3.04, "band_gap_with_spin_orbit_eV": 2.85, "magnetic_order": "antiferromagnetic", "kind_of_order_is_decided_in_this_method": false}, "notes_on_the_results": {"notes": ["The gap with spin–orbit coupling is HSE06's, less the 0.19 eV that the coupling takes from the gap in r²SCAN+U+rVV10 on this structure.", "The remaining notes are on the crystal's structure and ground state.", "The magnetic order is undecided, since the lowest states are too close to rank with confidence. The spins lie 8.4 Å or more apart and hardly couple, so they would be paramagnetic at all but the lowest temperatures.", "The ground state's band edges weren't searched for again with spin–orbit coupling, so its gap with that may be too wide."]}, "run_times": {"this_property": ["HSE06 single point with band energies (30 atoms, 8 k-points, bands at 5 k-points, spin-polarised): 1.9 min on 32 vCPUs (Intel Xeon).", "PBEsol+U single point (30 atoms, 4 k-points, spin-polarised): 22 s on 4 vCPUs (Intel Xeon).", "HSE06 single point (30 atoms, 8 k-points, spin-polarised): 64 s on 32 vCPUs (Intel Xeon).", "Together these used 95 vCPU-minutes."]}}